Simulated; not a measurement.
{"step": "MoO(OH)* → MoO* + OH*", "face": "tetragonal MoSi₂(112)", "about": "Part of a network of reactions for the thermal atomic layer deposition of MoSi2 on itself. The slab was cut from the crystal at rev-vdW-DF2's lattice (a = 3.215, c = 7.867 Å), and is 8.3 Å thick, with its lowest 57% of atoms held and Si outermost. In rev-vdW-DF2 it had the lowest surface energy of 19 endings of 9 low-index faces that aren't polar, each in its smallest cell, at chemical potentials midway between those of the film's equilibria with its two neighbouring solids. In rev-vdW-DF2's tests of this slab with Cl, CO and an adatom, a finer k-mesh than the energies' moved an energy of adsorption by up to 0.02 eV (1.8%), a wider cell (where the site was the same) by 0.03 eV (2.3%), and more held layers by 0.09 eV (7.4%), where the percentages are of those energies' mean size. Its outer atoms shift off their symmetric places, in patterns that lie within 0.02 eV a cell of one another. The film is taken to be this form of the crystal, though it may grow in another, or be amorphous.", "method": "Plane-wave PAW DFT in our DFT code. rev-vdW-DF2 made the structures and vibrations, from starts that learned potentials proposed, and r²SCAN+rVV10, optB88-vdW and RPBE are single points on those structures. optB88-vdW is close kin to rev-vdW-DF2, so their agreement shows little, and RPBE has no dispersion, so it binds large fragments too weakly. A star marks what is adsorbed. Each fragment is alone in its cell on a clean face, where a film that grows is crowded and rough. Energies are electronic, with no zero-point energy unless they say so. The slab is Mo24Si60, with its lowest 48 atoms held, in a cell of 1.24 nm² by 25 Å, with a dipole correction. Its k-mesh is 2×2 shifted for structures and 3×3 for energies, which are extrapolated from a Gaussian smearing of 0.2 eV. Each energy had a search for lower electronic states. rev-vdW-DF2's also tested for a magnet, and the other methods have spin only where it found one. Wavenumbers are with the slab held still, so by the reduced mass the stretch of a bond to one of its atoms is too low, by up to about half where that atom is much the lighter. Reactants and products are each at their lowest found, and apart, from runs that aren't among those timed here. Atoms count as bonded within 1.22 times the sum of their covalent radii plus 0.1 Å, and hollows of different stacking aren't told apart.", "search": "The learned potential PET-MAD began 18 scans and 40 guesses with the bonds half made, and refined the lowest, which it also tried at 24 other places. Another learned potential climbed from 32 copies of the lowest tops. DFT tried 2 of the lowest paths, and a lower one may exist. Moves between sites and conformers are taken to be faster than the step. One calculator jumped between all these structures, which is the likely cause of any warning on its trajectory's energy.", "known_errors": ["Against 15 barriers of small molecules on Ru, Rh, Ir and NiAl, derived from measurements (three are those of functionals that match molecular beams, one of them RPBE), the mean absolute error was 0.41 eV (46% of the mean size) in rev-vdW-DF2, 0.50 (55%) in r²SCAN+rVV10, 0.35 (39%) in optB88-vdW and 0.16 (18%) in RPBE. On average rev-vdW-DF2 put the 7 from the gas 0.56 eV (77%) too low, the 5 splittings on the surface 0.29 eV (31%) too low and the 3 recombinations 0.28 eV (22%) too high. In rev-vdW-DF2, 29 differences between them of over 0.2 eV (0.87 on average) were 58% off, and 86% had the right sign. So rev-vdW-DF2 missed our pass mark (0.2 eV and 25%, with differences under 50% off and 85% right in sign). RPBE met it. Trends between faces are barely tested. No measured case had a halogen, a precursor or a large ligand, or was on Mo or a silicide.", "In all 26 whole reactions that were checked against tabulated enthalpies (of metal halides, carbonyls and RuO₄), all four methods put the way from the gaseous precursor to the film too far uphill, by a mean 1.6 to 1.9 eV a molecule (47% to 57% of the mean size). Their spread doesn't show this error, and how it's shared among the steps is unknown.", "A random 162 steps were searched again on PET-MAD alone, about three times as hard and from another seed. In rev-vdW-DF2 its top was over 0.1 eV lower (about 14% of a typical barrier) in 24, and that much higher in 11. Only 10 of the lower ones were converged saddles that lead to the products, and those were at most 0.5 eV lower.", "As a test of the program alone, VASP made r²SCAN+rVV10 single points on the same structures for 1099 steps of smaller fragments without spin. Its barriers differed from our DFT code's by a mean 0.004 eV (0.6% of their mean size), and by at most 0.03."], "outcome": "The top is a saddle that was converged on DFT's forces, with a negative curvature along its mode. DFT relaxations from its two sides gave the structures before and after it. Those could stop at 0.05 eV/Å, so either may be a shelf and no true minimum.", "top_above_the_reactants_eV": {"rev-vdW-DF2": 0.88, "r²SCAN+rVV10": 0.93, "optB88-vdW": 0.88, "RPBE": 0.9, "range": "0.05 eV, 6% of their mean size (0.05 eV without RPBE)"}, "reaction_energy_eV": {"rev-vdW-DF2": -0.29, "r²SCAN+rVV10": -0.33, "optB88-vdW": -0.29, "RPBE": -0.37, "range": "0.08 eV, 25% of their mean size (0.04 eV without RPBE)", "signs": "agree"}, "rates": {"about": "By transition-state theory, at kT/h over the highest in free energy of the top and the two sides, with no tunnelling, diffusion or count of equivalent paths. Where two fragments meet, a constant is per site, and is to be multiplied by both coverages. The adsorbate's atoms vibrate harmonically on a rigid slab, with imaginary modes and those under 50 cm⁻¹ raised to that, which understates the entropy of what is loosely bound.", "°C": [200, 300, 400], "forward": {"rev-vdW-DF2_zero_point_change_to_the_top_eV": 0.01, "rev-vdW-DF2_prefactor_over_the_top_at_300_°C_per_s": "1.2e+12", "log10_rate_constant_per_s": {"rev-vdW-DF2": [2.7, 4.3, 5.5], "r²SCAN+rVV10": [2.1, 3.8, 5.0], "optB88-vdW": [2.7, 4.3, 5.5], "RPBE": [2.4, 4.1, 5.2], "range": [0.6, 0.5, 0.5], "range_without_RPBE": [0.6, 0.5, 0.5]}}, "backward": {"rev-vdW-DF2_zero_point_change_to_the_top_eV": -0.01, "rev-vdW-DF2_prefactor_over_the_top_at_300_°C_per_s": "2.0e+12", "log10_rate_constant_per_s": {"rev-vdW-DF2": [0.0, 2.1, 3.6], "r²SCAN+rVV10": [-1.0, 1.3, 2.9], "optB88-vdW": [0.0, 2.2, 3.7], "RPBE": [-1.2, 1.1, 2.8], "range": [1.2, 1.1, 0.9], "range_without_RPBE": [1.0, 0.9, 0.8]}}}, "in_rev-vdW-DF2": {"apart": {"MoO(OH)*": "Mo to 2 Mo and 5 Si; O to 1 Si", "MoO*": "Mo to 2 Mo and 5 Si; O to 1 Si", "OH*": "O to 1 Si"}, "along_the_path": {"before": {"eV_against_the_top_on_the_structures_mesh": -0.22, "parting_Mo1–O2_Å": 2.25, "bonded": "Mo to 2 Mo and 5 Si; O to 1 Si (×2)"}, "top": {"eV_against_the_top_on_the_structures_mesh": 0.0, "parting_Mo1–O2_Å": 2.75, "bonded": "Mo to 2 Mo and 5 Si; O to 1 Si (×2)"}, "after": {"eV_against_the_top_on_the_structures_mesh": -0.36, "parting_Mo1–O2_Å": 3.56, "bonded": "Mo to 2 Mo and 5 Si; O to 2 Si; O to 1 Si"}}, "at_the_top": {"bonds_to_the_slab_Å": {"Mo1–Si(s)": [2.46, 2.49, 2.49, 2.5, 2.54], "Mo1–Mo(s)": [3.1, 3.31], "O2–Si(s)": [1.75], "O4–Si(s)": [1.67]}, "own_bonds_Å": {"O2–H3": 0.98, "Mo1–O4": 2.0}, "bader_charge_e": -1.62, "bader_charges_e": {"Mo1": 0.51, "O2": -1.34, "H3": 0.54, "O4": -1.34}, "work_function_eV": {"clean": 4.58, "with_it": 4.69}, "d_band_centre_of_the_bonded_atoms_when_clean_eV": -0.28, "largest_move_of_a_slab_atom_Å": 0.38, "wavenumbers_cm-1": "104i 151 173 179 202 244 417 426 526 646 797 3580", "structure_Å": "Mo1 0.00 0.00 0.72; O2 1.67 2.02 1.56; H3 2.52 1.76 1.96; O4 0.74 -1.60 1.68; Si(s) -0.02 0.18 -1.77; Mo(s) -0.76 2.63 -1.15; Mo(s) 2.41 -0.58 -1.15; Si(s) -1.58 -1.50 -0.49; Si(s) 1.52 1.73 -0.16; Si(s) -2.23 0.90 0.06; Si(s) 0.94 -2.30 0.17"}}, "run_times": ["a search for a fragment's poses with the learned potential PET-MAD (88 atoms): 667 s on 16 vCPUs (AMD EPYC).", "a search for a step's saddles with the learned potential PET-MAD (88 atoms): 1,309 s on 16 vCPUs (AMD EPYC).", "rev-vdW-DF2 search for a saddle and its ends in our DFT code, with the learned potential PET-MAD choosing the steps (88 atoms): 806 s on 16 vCPUs (AMD EPYC).", "rev-vdW-DF2 relaxation of a slab in our DFT code (84 atoms): 23 s on 16 vCPUs (AMD EPYC).", "rev-vdW-DF2 single point on a slab in our DFT code, with a search for lower electronic states, 3 runs (84 to 88 atoms): 16 to 354 s each on 16 vCPUs (AMD EPYC).", "r²SCAN+rVV10 single point on a slab in our DFT code, with a search for lower electronic states, 2 runs (84 to 88 atoms): 92 to 177 s each on 16 vCPUs (AMD EPYC).", "optB88-vdW single point on a slab in our DFT code, with a search for lower electronic states, 2 runs (84 to 88 atoms): 29 to 48 s each on 16 vCPUs (AMD EPYC).", "RPBE single point on a slab in our DFT code, with a search for lower electronic states, 2 runs (84 to 88 atoms): 41 to 56 s each on 16 vCPUs (AMD EPYC).", "searches for saddles and their ends with a learned potential, and not DFT (88 atoms): 28 s on one shared H100.", "rev-vdW-DF2 force constants of an adsorbate by finite differences in our DFT code (88 atoms): 446 s on 16 vCPUs (AMD EPYC)."]}